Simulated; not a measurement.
{"formula": "NiSO4", "space_group": "Cmcm", "property": "surface energy and band edges", "of": {"face": "(1 1 2)", "termination": "O, with O at 0.93 Å beneath it as cut"}, "method": {"name": "r²SCAN+U (U = 2.4 eV on Ni) on a slab", "program": "dft", "known_error": "Magnets with a gap are untested, and on ten faces of other crystals ionisation energies were on average 0.8 eV too low in r²SCAN and 0.4 eV off in HSE06, and up to 1.7 and 1.1 too low. No slab in those tests had a U."}, "notes": ["The slab was started in the crystal's magnetic order, and no other was tried at the face.", "The band edges are the crystal's own, and leave out the face's states in the gap.", "The moments are sizes, for each element's outermost atoms, however deep those lie. Each is within a sphere whose radius is about 0.4 of its atom's shortest bond, so a change in that bond at the face changes the value by that alone.", "The cut isn't flat, but goes round some atoms.", "The cut breaks 11.9 Ni–O (2.01 to 2.11 Å) bonds per nm², for the two new faces together.", "With a U, the d or f electrons at a face may have several states, and no other was sought.", "The slab is bare and stoichiometric. A learned potential (PET-OMat) chose its cut and starting positions, from which r²SCAN+U relaxed it, with its middle held. A reconstruction may have been missed.", "The remaining notes are on the crystal's structure and ground state.", "In our tests on oxides of divalent Mn or Ni, the gap in r²SCAN with a U was mostly too narrow, by up to 1.8 eV.", "r²SCAN+U can choose the wrong magnetic order, or give one to a crystal that really has none."], "structure": {"cell": {"a": 5.17, "b": 7.864, "c": 6.323}, "sites": [["Ni", "4a", 0, 0, 0], ["S", "4c", 0, 0.3516, 0.25], ["O", "8f", 0, 0.2516, 0.0564], ["O", "8g", 0.2352, 0.4649, 0.25]], "relaxed_in": "r²SCAN+U (U = 2.4 eV on Ni)", "starting_structure": "a measured one from the Crystallography Open Database", "slab": {"atoms": 168, "thickness_A": 17.9, "surface_cell": {"a": 9.41, "b": 11.34, "gamma": 70.8}}}, "values": {"surface_energy_J_per_m2": 0.65, "ionisation_energy_eV": 8.32, "electron_affinity_eV": 4.58, "gap_at_face_eV": 2.52, "filled_surface_states_above_valence_top_eV": 0.43, "empty_surface_states_below_conduction_bottom_eV": 0.78, "tensile_surface_stress_averaged_over_directions_N_per_m": 0.9, "outer_atoms_move_out_from_slab_middle_A": {"O": 0.1}, "moment_within_spheres_of_topmost_atoms_μB": {"Ni": 1.69}, "their_moment_within_spheres_in_the_crystal_μB": {"Ni": 1.73}}, "ground_state": {"method": "r²SCAN+U", "program": "dft", "energy_above_hull_meV_per_atom": 0, "magnetic_order": "antiferromagnetic"}, "notes_on_the_results": {"notes": ["A calculation of the band edges in HSE06 failed.", "Another cut of this face gives 0.65 J/m²."]}, "run_times": {"this_property": ["The learned potential PET-OMat, first guess at the structure, which DFT may not use (24 atoms): 9 s on 4 vCPUs (AMD EPYC).", "The learned potential PET-OMat, screening and relaxations of candidate slabs, 4 runs: from 1.9 min (at most 96 atoms, 1 face) to 8.2 min (at most 96 atoms, 8 faces) on 16 vCPUs, summing to 21 min.", "r²SCAN+U relaxation in a fixed cell (120 atoms, 4 k-points, spin-polarised, cell with vacuum, 6 steps): 8 s on one H100 GPU.", "r²SCAN+U relaxation in a fixed cell, 9 runs (spin-polarised, cell with vacuum): from 70 s (72 atoms, 6 k-points, 7 steps) to 7.6 min (144 atoms, 6 k-points, 8 steps) on 16 vCPUs (AMD EPYC), summing to 30 min.", "r²SCAN+U single point, 2 runs (120 atoms, 6 k-points, spin-polarised, cell with vacuum): 5 s each on one H100 GPU.", "r²SCAN+U single point, 2 runs (24 atoms, spin-polarised): 21 s (72 k-points) and 32 s (60 k-points) on 4 vCPUs.", "r²SCAN+U single point, 14 runs (spin-polarised): from 14 s (48 atoms, 24 k-points) to 4.8 min (120 atoms, 12 k-points, cell with vacuum) on 16 vCPUs, summing to 26 min.", "r²SCAN+U single point with band energies, 5 runs (bands at 14 k-points, spin-polarised, cell with vacuum): from 3.0 min (120 atoms, 12 k-points) to 6.5 min (144 atoms, 6 k-points) on 16 vCPUs (AMD EPYC), summing to 27 min.", "r²SCAN+U single point with band energies, 2 runs (24 atoms, bands at 1 k-point, spin-polarised): 16 s (36 k-points) and 22 s (24 k-points) on 4 vCPUs (AMD EPYC).", "HSE06 single point with band energies (24 atoms, 24 k-points, bands at 2 k-points, spin-polarised): 30 s on 16 vCPUs (AMD EPYC).", "HSE06 single point, out of memory (120 atoms, 4 k-points, spin-polarised, cell with vacuum): 49 s on 16 vCPUs (AMD EPYC).", "HSE06 single point, 2 runs (4 k-points, spin-polarised, cell with vacuum): 2.1 h (96 atoms) and 4.8 h (120 atoms) on 32 vCPUs.", "HSE06 single point, unfinished, 2 runs (72 atoms, 4 k-points, spin-polarised, cell with vacuum): 5.0 h each on 16 vCPUs (AMD EPYC).", "Together these used 409 vCPU-hours and 18 s of an H100.", "These runs were for 5 cuts of its faces together."]}}